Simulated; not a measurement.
{"layers_of": "acac", "formula": "C5H7O2", "series": "Only the coverage changes.", "abbreviations": {"acac": "acetylacetonate, C5H7O2"}, "face": "RuAl(110)", "about": "Part of a network of reactions for the thermal atomic layer deposition of RuAl on itself. The slab was cut from the crystal at rev-vdW-DF2's lattice (a = 2.993 Å), and is 6.3 Å thick, with its lowest 50% of atoms held and Al and Ru outermost. In rev-vdW-DF2 its surface energy is 42% above that of the lowest face that was tried, (100), at chemical potentials midway between those of the film's equilibria with its two neighbouring solids. In rev-vdW-DF2's tests of this slab with Cl, CO and an adatom, a finer k-mesh than the energies' moved an energy of adsorption by up to 0.007 eV (0.4%), a wider cell (where the site was the same) by 0.01 eV (0.6%), and more held layers by 0.05 eV (2.7%), where the percentages are of those energies' mean size. The clean slab has no moment in rev-vdW-DF2, but r²SCAN+rVV10 has a magnetic state that is 1 meV an atom lower, which isn't used.", "method": "Plane-wave PAW DFT in our DFT code. rev-vdW-DF2 made the structures and vibrations, from starts that learned potentials proposed, and r²SCAN+rVV10, optB88-vdW and RPBE are single points on those structures. optB88-vdW is close kin to rev-vdW-DF2, so their agreement shows little. RPBE has no dispersion, so it binds large fragments too weakly, to the slab and to each other. A star marks what is adsorbed. Energies are electronic, with no zero-point energy unless they say so. PET-MAD ran with D3 dispersion. The slab is Al32Ru32, with its lowest 32 atoms held, in a cell of 1.01 nm² by 27.5 Å, with a dipole correction. Its k-mesh is 2×2 shifted for structures and 3×3 for energies, which are extrapolated from a Gaussian smearing of 0.2 eV. Each energy had a search for lower electronic states. rev-vdW-DF2's also tested for a magnet, and the other methods have spin only where it found one. Each layer is the lowest that was found with every copy whole and touching the slab, and with no atom of the slab over about 1.8 Å from its site. It has to repeat with the cell, so an order that doesn't fit is missed. Copies may not come within bonding distance, of about 1.25 single bonds, except by metal, Si or B atoms, or as bare P. Nothing here tests a layer against breaking up, or against a compound of the film. The cell holds only a few copies, and some counts can't pack evenly in it. So where the binding jumps, and by how much, depends on the cell as well as on the ligand. ", "known_errors": ["Against 9 binding energies of H, O and small molecules on Ru, Rh and Ir, derived from measurements, the mean absolute error was 0.33 eV (29% of the mean size) in rev-vdW-DF2, 0.49 (43%) in r²SCAN+rVV10, 0.33 (29%) in optB88-vdW and 0.29 (25%) in RPBE. In rev-vdW-DF2, all of them were too strong. RPBE's error is mostly that of NH₃ and two alkanes, which it binds too weakly or not at all. In rev-vdW-DF2, 7 differences between them of over 0.2 eV (0.61 on average) were 25% off, and 100% had the right sign. So rev-vdW-DF2 missed our pass mark (0.2 eV and 25%, with differences under 50% off and 85% right in sign). Trends between faces are barely tested. No measured case had a halogen, a precursor or a large ligand, or was on Mo or a compound.", "Against the 7 densest layers seen in vacuum on Ru and Rh, the mean absolute error was 0.10 of a layer (17% of the mean size) in rev-vdW-DF2, 0.14 (23%) in r²SCAN+rVV10, 0.10 (17%) in optB88-vdW and 0.08 (14%) in RPBE. Ours end where one more molecule binds by under 30 kT, partly at assumed temperatures, and Cl's and Br's were 56% and 31% too dense in rev-vdW-DF2, though slow sticking may limit the measured ones. Against 2 measured falls of binding with coverage on Ru, the mean absolute error was 0.18 eV (41% of the mean size) in rev-vdW-DF2, 0.15 (34%) in r²SCAN+rVV10, 0.18 (40%) in optB88-vdW and 0.07 (16%) in RPBE. So rev-vdW-DF2 met our pass mark (20% in the layers, and 0.2 eV and 50% in the falls). No measured case was of a large ligand, or on Mo or a compound.", "For 42 random fragments and faces, a search twice as long from another seed differed by 0.010 eV a copy on average over 216 counts (4% of their mean change with coverage), and 0.24 at worst, where no atom of the slab had moved by over 0.8 Å. Where one had, it was 0.037 eV a copy on average over 69 counts (11% of their mean change with coverage), and 0.23 at worst.", "In 54 random cases with no spin in the narrower cells, VASP's r²SCAN+rVV10 gave the changes in a copy's mean energy with coverage within 0.011 eV of this program's on average (2.4% of their mean size), and 0.05 eV at worst."], "search": "At each count the learned potential PET-MAD began 80 to 96 relaxations, of ordered and random arrangements and of changes to the lowest. Another learned potential also ranked the lowest, with short anneals. DFT relaxed up to 5 of each count, and a lower one may exist.", "reaction": "5 CH4(g) + 2 H2O(g) → acac* + 8.5 H2(g)", "how_to_read": "A further copy's energy is the mean for those added since the row before. Structures have z from the clean slab's highest atom, and leave out H. Distances between copies leave out H.", "clean_face_in_rev-vdW-DF2": {"sides_Å": [[10.37, 0.0], [-3.46, 9.77]], "repeats_of_its_smallest_cell": 8, "work_function_eV": 4.91, "highest_atoms_Å": "Al 6.91 6.11 -2.12; Al 1.73 6.11 -2.12; Al 5.18 3.67 -2.12; Al 8.64 1.22 -2.12; Al 0.00 3.67 -2.12; Al 3.46 1.22 -2.12; Al 3.46 8.55 -2.12; Al -1.73 8.55 -2.12; Ru 4.32 6.11 -2.13; Ru -0.86 6.11 -2.13; Ru 2.59 3.67 -2.13; Ru 6.05 1.22 -2.13; Ru 7.78 3.67 -2.13; Ru 0.86 1.22 -2.13; Ru 0.86 8.55 -2.13; Ru 6.05 8.55 -2.13; Al 5.18 7.33 0.00; Al 0.00 7.33 0.00; Al 3.46 4.89 0.00; Al 6.91 2.44 0.00; Al -1.72 4.88 0.00; Al 1.73 2.44 0.00; Al 5.18 0.00 0.00; Al 0.00 0.00 0.00; Ru 6.05 4.89 -0.03; Ru 0.87 4.89 -0.03; Ru 4.32 2.44 -0.03; Ru 7.78 0.00 -0.03; Ru -0.86 2.44 -0.03; Ru 2.59 0.00 -0.03; Ru 2.59 7.33 -0.03; Ru -2.59 7.33 -0.03"}, "layers": [{"copies": 1, "per_nm²": 1.0, "each_further_copy_eV": {"rev-vdW-DF2": 3.37, "r²SCAN+rVV10": 3.85, "optB88-vdW": 3.27, "RPBE": 5.93, "range": "2.66 eV, 65% of their mean size (0.58 eV without RPBE)", "signs": "agree"}, "in_rev-vdW-DF2": {"copies_by_their_bonds": {"C to 1 Ru (×3); O to 1 Al; O to 1 Al and 1 Ru": 1}, "bonds_to_the_slab_Å": {"C–Ru": "2.12 to 2.35", "O–Al": "1.85 to 1.95", "O–Ru": "2.17"}, "mean_bader_charge_e": -1.65, "work_function_eV": 4.36, "largest_move_of_a_slab_atom_Å": 0.13, "structure_Å": "C 2.96 7.04 3.13; C 2.03 6.68 2.00; O 1.18 7.71 1.62; C 1.35 5.36 2.06; C 2.02 4.09 1.96; C 1.64 2.98 2.90; O 3.37 4.07 1.60"}}, {"copies": 2, "per_nm²": 2.0, "each_further_copy_eV": {"rev-vdW-DF2": 3.3, "r²SCAN+rVV10": 3.71, "optB88-vdW": 3.17, "RPBE": 6.26, "range": "3.09 eV, 75% of their mean size (0.54 eV without RPBE)", "signs": "agree"}, "mean_of_all_copies_eV": {"rev-vdW-DF2": 3.33, "r²SCAN+rVV10": 3.78, "optB88-vdW": 3.22, "RPBE": 6.09}, "in_rev-vdW-DF2": {"copies_by_their_bonds": {"C to 1 Ru (×3); O to 1 Al and 1 Ru; O to 2 Al and 1 Ru": 2}, "bonds_to_the_slab_Å": {"C–Ru": "2.10 to 2.28", "O–Al": "1.95 to 2.14", "O–Ru": "2.20 to 2.31"}, "to_the_nearest_other_copy_Å": "2.89", "mean_bader_charge_e": -1.61, "work_function_eV": 3.53, "largest_move_of_a_slab_atom_Å": 0.31, "structure_Å": "C -1.46 1.08 2.95; C -0.61 1.93 2.05; O 0.51 1.30 1.49; C -0.59 3.36 2.07; C 0.59 4.23 2.02; C 0.76 5.23 3.14; O 1.76 3.67 1.59; C 3.72 1.09 2.95; C 4.57 1.93 2.05; O 5.69 1.30 1.49; C 4.59 3.36 2.07; C 5.77 4.23 2.02; C 5.95 5.24 3.13; O 6.94 3.67 1.59"}}, {"copies": 3, "per_nm²": 3.0, "each_further_copy_eV": {"rev-vdW-DF2": 4.07, "r²SCAN+rVV10": 4.34, "optB88-vdW": 3.93, "RPBE": 7.21, "range": "3.28 eV, 67% of their mean size (0.41 eV without RPBE)", "signs": "agree"}, "mean_of_all_copies_eV": {"rev-vdW-DF2": 3.58, "r²SCAN+rVV10": 3.96, "optB88-vdW": 3.46, "RPBE": 6.47}, "in_rev-vdW-DF2": {"copies_by_their_bonds": {"C to 1 Ru (×3); O to 1 Al; O to 1 Al and 1 Ru": 1, "C to 1 Ru (×3); O to 1 Al and 1 Ru (×2)": 1, "C to 1 Al and 1 Ru (×2); C to 1 Ru; O to 1 Al and 1 Ru (×2)": 1}, "bonds_to_the_slab_Å": {"C–Al": "2.48 to 2.52", "C–Ru": "2.13 to 2.33", "O–Al": "1.85 to 1.98", "O–Ru": "2.13 to 2.19"}, "to_the_nearest_other_copy_Å": "2.81 to 3.01", "mean_bader_charge_e": -1.69, "work_function_eV": 3.74, "largest_move_of_a_slab_atom_Å": 0.3, "structure_Å": "C -0.53 9.41 3.15; C -1.43 9.14 1.96; O -2.24 10.19 1.57; C -2.17 7.86 2.01; C -1.54 6.57 1.94; C -1.99 5.50 2.90; O -0.18 6.52 1.63; C 5.70 10.96 3.17; C 4.68 11.05 2.06; O 4.52 12.35 1.57; C 3.43 10.35 2.07; C 3.26 8.93 2.03; C 3.83 7.96 3.03; O 1.99 8.61 1.57; C 1.65 4.64 3.21; C 1.89 3.97 1.88; O 0.83 3.19 1.40; C 3.13 3.09 1.87; C 4.44 3.67 1.95; C 5.31 3.41 3.15; O 4.51 5.00 1.49"}}, {"copies": 4, "per_nm²": 3.9, "each_further_copy_eV": {"rev-vdW-DF2": 6.78, "r²SCAN+rVV10": 7.75, "optB88-vdW": 6.21, "RPBE": 9.01, "range": "2.80 eV, 38% of their mean size (1.54 eV without RPBE)", "signs": "agree"}, "mean_of_all_copies_eV": {"rev-vdW-DF2": 4.38, "r²SCAN+rVV10": 4.91, "optB88-vdW": 4.14, "RPBE": 7.1}, "in_rev-vdW-DF2": {"copies_by_their_bonds": {"C to 1 Ru; H to 1 Ru; O to 1 Al; O to 1 Ru": 1, "C to 1 Ru (×3); O to 1 Al and 1 Ru; O to 2 Al and 1 Ru": 1, "C to 1 Ru (×3); O to 1 Al; O to 2 Al and 1 Ru": 1, "O to 1 Al": 1}, "bonds_to_the_slab_Å": {"C–Ru": "2.12 to 2.31", "H–Ru": "1.82", "O–Al": "1.84 to 2.03", "O–Ru": "2.10 to 2.31"}, "to_the_nearest_other_copy_Å": "2.34 to 2.85", "mean_bader_charge_e": -1.3, "work_function_eV": 3.57, "largest_move_of_a_slab_atom_Å": 0.75, "structure_Å": "C 1.07 8.13 4.47; C 1.24 7.88 3.00; O 0.16 7.52 2.41; C 2.43 7.97 2.24; C 3.61 8.61 2.79; C 4.01 8.51 4.25; O 4.31 9.39 2.08; C 1.06 4.90 3.27; C 0.85 4.20 1.95; O 2.01 3.65 1.41; C -0.32 3.30 2.01; C -0.21 1.88 2.11; C -0.52 1.10 3.33; O 0.79 1.29 1.31; C 7.74 7.47 3.08; C 7.64 6.54 1.89; O 8.85 6.07 1.34; C 6.75 5.37 2.04; C 5.35 5.62 2.13; C 4.51 4.87 3.13; O 4.95 6.90 1.92; C 2.36 1.82 6.06; C 3.03 1.33 4.78; O 2.41 0.57 4.02; C 4.39 1.76 4.57; C 5.18 1.52 3.46; C 6.55 2.12 3.41; O 4.81 0.82 2.42"}}, {"copies": 5, "per_nm²": 4.9, "mean_of_all_copies_eV": {"rev-vdW-DF2": 4.83, "r²SCAN+rVV10": 5.39, "optB88-vdW": 4.56, "RPBE": 7.44}, "in_rev-vdW-DF2": {"copies_by_their_bonds": {"O to 1 Al": 2, "C to 1 Ru; H to 1 Ru; O to 1 Al; O to 1 Ru": 1, "C to 1 Ru; C to 2 Ru; H to 1 Ru; O to 1 Al (×2)": 1, "C to 1 Ru (×2); O to 1 Al; O to 2 Al and 1 Ru": 1}, "bonds_to_the_slab_Å": {"C–Ru": "2.12 to 2.50", "H–Ru": "1.75 to 1.96", "O–Al": "1.81 to 2.07", "O–Ru": "2.12 to 2.13"}, "to_the_nearest_other_copy_Å": "2.50 to 2.83", "mean_bader_charge_e": -1.04, "work_function_eV": 4.47, "largest_move_of_a_slab_atom_Å": 0.85, "structure_Å": "C 8.12 3.14 3.82; C 7.72 3.74 2.51; O 8.71 4.18 1.79; C 6.39 3.83 2.01; C 5.25 3.23 2.70; C 5.05 3.05 4.18; O 4.25 2.85 2.02; C 5.88 9.65 2.88; C 5.17 8.83 1.84; O 5.87 7.66 1.53; C 3.72 8.76 1.80; C 2.91 9.61 2.69; C 3.05 9.63 4.17; O 1.97 10.29 2.19; C -0.56 9.68 3.24; C -0.83 8.99 1.93; O 0.32 8.71 1.17; C -1.68 7.75 2.06; C -0.87 6.68 2.62; C -1.08 6.23 4.01; O 0.16 6.29 1.96; C 1.54 3.95 3.72; C 1.13 2.54 3.70; O 1.10 1.98 2.51; C 0.77 1.84 4.83; C 0.76 2.34 6.21; C 0.25 1.33 7.23; O 1.14 3.45 6.59; C 5.23 6.35 4.37; C 3.88 6.17 3.70; O 3.93 5.61 2.51; C 2.69 6.59 4.23; C 2.35 6.98 5.58; C 3.24 6.65 6.76; O 1.26 7.56 5.80"}}], "denser_layers": "The search stopped once further copies bound over 3.5 eV more weakly than a lone one on PET-MAD. The last rows may lie past any real saturation.", "whether_the_methods_agree_on_further_copies": {"margin_eV": 0.05, "on_each_member's_sign": {"agree": 4, "disagree": 0}, "on_each_pair's_order": {"agree": 5, "disagree": 1}}, "doubts": ["Some of these results are doubtful; see the notes after them."], "notes_on_the_results": {"doubts": ["With 5 in the cell, atoms of the slab move by up to 0.8 Å, which the listed structures don't show. So those energies include a lifting of atoms or a rebuilding of the face, which wasn't searched for itself. They can lie several eV a cell above the lowest, so no further copy's energy is listed between such a row and the next."]}, "run_times": ["a search for a fragment's layers with the learned potential PET-MAD (134 atoms): 2,192 s on 16 vCPUs (AMD EPYC).", "anneals by molecular dynamics, and relaxations with a learned potential, and not DFT, 5 runs (78 to 134 atoms): 97 to 142 s each on one shared H100.", "relaxations with a learned potential, and not DFT, 5 runs (78 to 134 atoms): 2 to 5 s each on one shared H100.", "rev-vdW-DF2 relaxation of a slab in our DFT code, 23 runs (64 to 134 atoms): 22 to 929 s each on 16 vCPUs (AMD EPYC, Intel Xeon).", "rev-vdW-DF2 single point on a slab in our DFT code, with a search for lower electronic states, 7 runs (64 to 134 atoms): 58 to 915 s each on 16 vCPUs (AMD EPYC, Intel Xeon).", "r²SCAN+rVV10 single point on a slab in our DFT code, with a search for lower electronic states, 6 runs (64 to 134 atoms): 100 to 261 s each on 16 vCPUs (AMD EPYC, Intel Xeon).", "optB88-vdW single point on a slab in our DFT code, with a search for lower electronic states, 6 runs (64 to 134 atoms): 41 to 136 s each on 16 vCPUs (AMD EPYC, Intel Xeon).", "RPBE single point on a slab in our DFT code, with a search for lower electronic states, 6 runs (64 to 134 atoms): 26 to 81 s each on 16 vCPUs (AMD EPYC, Intel Xeon)."]}